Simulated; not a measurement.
{"formula": "RbH2PO3Se", "space_group": "Cm", "property": "relaxed structure and formation energy", "method": {"name": "r²SCAN", "program": "dft", "known_error": "On oxides and halides in our tests, it missed measured formation enthalpies by 0.07 eV per atom and volumes by 1% on average. Its competing phases and elements may have used any of our builds. Put on one zero, their energies agreed within 0.13 meV per atom in nine of ten, but about one magnetic run in fifty ended in another state."}, "notes": ["A learned potential took the relaxation's first steps, and DFT finished it. No distortion of lower symmetry was looked for, except any that an order of spins or orbitals brings, so the crystal may be unstable against one.", "The hull is built from a list of measured and predicted phases of these elements, in the same method. Most of those were relaxed by a learned potential and then loosely by DFT, which in a few left the potential's cell as it was.", "The formation energy leaves out zero-point energy, which matters with so much hydrogen.", "A label such as O1 counts that element's sites, in the structure's order.", "Our list of phases has no other structure of this formula, so none was compared.", "The gap in r²SCAN is typically 20 to 30% too narrow, by our tests."], "structure": {"cell": {"a": 6.659, "b": 6.497, "c": 6.216, "beta": 107.3}, "sites": [["Rb", "2a", 0, 0, 0], ["H", "4b", 0.1661, 0.1997, 0.5883], ["P", "2a", 0.4943, 0, 0.5156], ["O", "2a", 0.2645, 0, 0.5116], ["O", "4b", 0.1048, 0.3097, 0.665], ["Se", "2a", 0.55, 0, 0.1955]], "relaxed_in": "r²SCAN", "before_relaxation": {"source": "a calculated one from the Alexandria database", "space_group": "Cm", "cell": {"a": 6.784, "b": 6.519, "c": 6.395, "beta": 106.88}, "sites": [["Rb", "2a", 0, 0, 0], ["H", "4b", 0.1753, 0.1973, 0.5833], ["P", "2a", 0.501, 0, 0.5127], ["O", "2a", 0.2748, 0, 0.5161], ["O", "4b", 0.1112, 0.3087, 0.6569], ["Se", "2a", 0.5452, 0, 0.193]]}}, "values": {"formation_energy_eV_per_atom": -1.579, "energy_above_hull_meV_per_atom": 0, "cohesive_energy_eV_per_atom": 4.06, "band_gap_eV": 4.47, "gap_is_direct": false, "least_direct_gap_eV": 4.52, "density_g_per_cm3": 3.17, "volume_Å3_per_atom": 16.05, "magnetic_order": "none", "dimensions_of_bonding": 3, "is_polar": true, "nearest_neighbours_Å": {"H–O": 1.01, "P–O": 1.52, "P–Se": 2.13, "Rb–O": 3.09}, "neighbours": {"Rb": "5 O (2 at 3.09, 2 at 3.12 and 1 at 3.14 Å) and 4 Se (2 at 3.45, 1 at 3.50 and 1 at 3.55 Å)", "H": "1 O at 1.01 Å, facing 1 O at 1.59 Å (O–H···O 168°)", "P": "3 O (1 at 1.52 and 2 at 1.59 Å) and 1 Se at 2.13 Å", "O1": "1 P at 1.52 Å and 1 Rb at 3.14 Å", "O2": "1 H at 1.01 Å, 1 P at 1.59 Å and 2 Rb at 3.09 and 3.12 Å", "Se": "1 P at 2.13 Å and 4 Rb (2 at 3.45, 1 at 3.50 and 1 at 3.55 Å)"}, "shortest_distances_of_other_pairs_Å": {"Rb–P": 3.79}, "lowest_mixture_of_other_formulas": [{"formula": "RbH5P2O8", "space_group": "C2/c", "share_of_atoms": 0.5, "formation_energy_eV_per_atom": -1.796, "structure_is_from": "the Materials Project"}, {"formula": "RbH2PO4", "space_group": "Fdd2", "share_of_atoms": 0.25, "formation_energy_eV_per_atom": -1.96, "structure_is_from": "the Materials Project"}, {"formula": "Rb4P2Se9", "space_group": "C2/c", "share_of_atoms": 0.156, "formation_energy_eV_per_atom": -0.803, "structure_is_from": "the Materials Project"}, {"formula": "Rb4P2Se6", "space_group": "P2_1/c", "share_of_atoms": 0.062, "formation_energy_eV_per_atom": -0.988, "structure_is_by_analogy": true}, {"formula": "H2", "share_of_atoms": 0.031}], "energy_above_that_mixture_meV_per_atom": -3}, "notes_on_the_results": {"notes": ["The formation energy is relative to bcc Rb, H₂ molecules, black P (measured enthalpies usually start from red P or else from white P, which lies higher), O₂ molecules and trigonal Se.", "No moments survive from a start with parallel spins.", "The band gap is indirect, from the zone-boundary point k = (0, 0, 0.5) to Γ. The least direct gap lies at Γ. Here k is in the reciprocal axes of the conventional cell."]}, "run_times": {"relaxation_and_ground_state": ["The learned potential PET-MAD, first guess at the structure, which DFT may not use (8 atoms): 17 s on 4 vCPUs (AMD EPYC).", "r²SCAN single point, 2 runs (8 atoms): 15 s (75 k-points, spin-polarised) and 18 s (288 k-points) on 4 vCPUs (Intel Xeon).", "r²SCAN relaxation (8 atoms, 75 k-points, 7 steps): 23 s on 4 vCPUs (Intel Xeon).", "r²SCAN single point with band energies, 2 runs (8 atoms, 75 k-points): 13 s (bands at 10 k-points) and 31 s (bands at 117 k-points) on 4 vCPUs (Intel Xeon).", "Together these used 7.8 vCPU-minutes."]}}